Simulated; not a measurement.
{"material": "Pm-3m ScPd₃(100) on Pm-3m BaNbO₃(100)", "family": "joints between two conductors", "design": {"substrate": "BaNbO3", "film": "ScPd3", "fit": 1}, "method": "One abrupt interface between two stoichiometric slabs in vacuum, at 0 K, with the film strained to the substrate. Indices are on the axes of each space group's standard setting. Each crystal was relaxed beforehand in r²SCAN+rVV10 in VASP. The learned potential PET-MAD ranked its faces and endings, and with D3 chose the arrangement, and but for magnetic metals and some other magnets set the film's thinning and inner displacements and each slab's far face, which DFT holds as they are. r²SCAN+rVV10 in our DFT code (PAW, 480 eV, dipole correction) relaxed up to 6 Å on each side of the interface, and the same atoms of each slab alone, for up to three pairs of endings. The values are those of the pair with the highest work of separation less the cost of its two cuts, which is the potential's less what the bare slabs gain in DFT.", "check_against_measurements": {"summary": "The works were compared with published values for 30 pairs. The 6 pairs of solid elements, whose values rest on estimated surface energies, were 0.27 J/m² off (root mean square), but the 24 of a metal on a carbide, nitride or boride, mostly measured as liquid drops and then raised by 28% (the median by which the solid metals' calculated surface energies exceed their liquids' measured surface tensions), were 1.3 J/m² too high on average, and their differences hardly beat predicting none (1.15 against 1.26 J/m²). The work functions of 41 faces, nearly all of elements, were 0.31 eV off, and 0.11 eV too low on average. Works between other compounds, and the distance, are unchecked. About a fifth of the library was added after this comparison: most of its magnets, ordered alloys and semimetals, every crystal of over 24 atoms, and those with Pr, Nd or a noble gas.", "properties": {"work of separation": {"bar": "missed, with an error in a change of 1.18 J/m², against a bar of 0.45 and 1.44 for predicting no change", "least_change_taken_as_resolved": "1.45 J/m²"}, "contact potential": {"bar": "missed, with an error in a change of 0.41 eV, against a bar of 0.30 and 0.82 for predicting no change", "least_change_taken_as_resolved": "0.45 eV"}}}, "warnings": ["Nothing tests whether the two crystals would react, or whether this interface could be grown. Other faces, endings or oxygen contents can give very different values."], "substrate": {"formula": "BaNbO3", "space_group": "Pm-3m", "lattice_lengths_A": [4.087, 4.087, 4.087], "face": "(100)", "cells_in_the_ending": 1, "outer_planes_before_relaxing": "NbO₂, BaO at 2.0 Å", "bare_work_function_eV": 2.51}, "film": {"formula": "ScPd3", "space_group": "Pm-3m", "lattice_lengths_A": [3.966, 3.966, 3.966], "face": "(100)", "cells_in_the_ending": 1, "outer_planes_before_relaxing": "Pd₂, ScPd at 2.0 Å", "note": "The lattice lengths are the unstrained crystal's, and the bare levels the strained film's.", "bare_work_function_eV": 4.79}, "fit": "1 cell of ScPd₃(100) on 1 of BaNbO₃(100), with [001] along [010], in 16.7 Å² and 27 atoms; the film is strained by +3.1% and +3.1% in the plane and −3.3% along its normal", "values": {"work_of_separation_J_per_m2": 2.46, "shortest_distance_across_A": 2.26, "contact_potential_eV": 2.28}, "standard_errors": {"work_of_separation_J_per_m2": 0.08, "contact_potential_eV": 0.34, "shortest_distance_across_A": 0.03}, "definitions": {"work_of_separation_J_per_m2": "The energy to part the interface into two relaxed slabs, with the film still strained.", "shortest_distance_across_A": "The shortest distance between an atom of the substrate and one of the film.", "contact_potential_eV": "The film's work function less the substrate's, on the bare faces that join.", "standard_errors": "Rough allowances for tied endings, a field in a slab, charge in r²SCAN's bands or a semimetal's gap on the k-mesh. They aren't statistical, and leave out the method's own error."}, "search": ["the learned potential PET-MAD, with D3's dispersion, relaxed 32 placings of 4 pairs of endings, and has a work of separation of 2.47 J/m² for this one", "BaNbO₃ ends, before relaxing and in one cell of its face, in NbO₂, BaO at 2.0 Å", "ScPd₃ ends, before relaxing and in one cell of its face, in Pd₂, ScPd at 2.0 Å"], "other_endings": ["in the same DFT with ScPd₃ ending in ScPd, Pd₂ at 2.0 Å, which ranks 0.17 J/m² behind: contact potential +1.59 eV and work of separation 2.30 J/m² (its joined cell's furthest atom, of Sc, moved 0.15 Å)", "in the same DFT with BaNbO₃ ending in BaO, NbO₂ at 2.0 Å and ScPd₃ ending in ScPd, Pd₂ at 2.0 Å, which ranks 0.78 J/m² behind: contact potential +1.97 eV and work of separation 1.68 J/m² (its joined cell's furthest atom, of Pd, moved 0.23 Å)", "another pair of endings ties with the first, in this ranking or in the potential's alone, so its values could have come first"], "bonding": "shortest distance across 2.26 Å (Pd–O, the film's atom first); contacts within 1.17 times their covalent radii and 0.7 Å of both atoms' shortest: Pd–O 12.0 per nm² at 2.26 Å, Pd–Nb 23.9 per nm² at 2.79–2.80 Å", "structure": {"cell_A": [[4.087, 0.0, 0.0], [0.0, 4.087, 0.0], [0.0, 0.0, 35.84]], "symbols": "Ba O Nb O O Ba O Nb O O Ba O Nb O O Sc Pd Pd Pd Sc Pd Pd Pd Sc Pd Pd Pd", "substrate_atoms": 15, "positions_from_the_learned_potential_A": [[0.01, 4.09, 7.11], [2.04, 2.04, 7.03], [2.04, 2.04, 9.04], [4.09, 2.04, 9.04], [2.04, 4.08, 9.04], [4.08, 4.08, 11.13], [2.04, 2.04, 11.09], [2.04, 2.04, 13.16], [0.0, 2.04, 13.12], [2.05, 0.0, 13.12], [4.08, 0.0, 15.24], [2.04, 2.04, 15.17], [2.05, 2.05, 17.28], [4.08, 2.05, 17.05], [2.04, 0.0, 17.05], [0.01, 0.03, 28.78], [2.06, 2.07, 28.81], [2.06, 0.02, 26.96], [0.02, 2.07, 26.96], [0.01, 0.03, 25.0], [2.06, 2.07, 25.03], [2.06, 0.03, 23.13], [0.02, 2.07, 23.13], [0.01, 0.03, 21.18], [2.06, 2.07, 21.24], [2.06, 0.03, 19.34], [0.02, 2.07, 19.34]], "relaxed_positions_A": [[0.01, 4.09, 7.11], [2.04, 2.04, 7.03], [2.04, 2.04, 9.04], [4.09, 2.04, 9.04], [2.04, 4.08, 9.04], [4.08, 4.08, 11.13], [2.04, 2.04, 11.09], [2.04, 2.04, 13.17], [-0.0, 2.04, 13.09], [2.04, -0.0, 13.09], [4.09, 0.0, 15.22], [2.04, 2.04, 15.12], [2.05, 2.05, 17.34], [4.09, 2.05, 16.99], [2.04, 0.0, 16.99], [0.01, 0.02, 28.71], [2.05, 2.06, 28.73], [2.05, 0.02, 26.89], [0.01, 2.06, 26.89], [0.01, 0.02, 24.92], [2.05, 2.06, 24.95], [2.05, 0.02, 23.05], [0.01, 2.06, 23.05], [0.01, 0.02, 21.14], [2.05, 2.06, 21.16], [2.05, 0.01, 19.25], [0.01, 2.06, 19.25]], "largest_force_eV_per_A": 0.051}, "run_times": ["structure search with the learned potential PET-MAD and D3 (27 atoms): 86 s on 16 vCPUs (AMD EPYC).", "r²SCAN+rVV10 relaxation of a slab in our DFT code, 4 runs (15 to 27 atoms): 75 to 294 s each on 16 vCPUs (Intel Xeon).", "r²SCAN+rVV10 single point of a slab in our DFT code, 4 runs (15 to 27 atoms): 39 to 127 s each on 16 vCPUs (AMD EPYC, Intel Xeon).", "r²SCAN+rVV10 relaxation of a slab in our DFT code, 3 runs (12 to 27 atoms): 24 to 57 s each on 16 vCPUs (Intel Xeon).", "r²SCAN+rVV10 single point of a slab in our DFT code, 3 runs (12 to 27 atoms): 15 to 89 s each on 16 vCPUs (Intel Xeon)."]}